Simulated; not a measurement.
{"molecule": "WCl", "what": "The cross section and rate for the ionisation of tungsten monochloride by electrons, with its polarisability, in the gas", "formula": "ClW", "about": "Each species is calculated as one molecule in vacuum, in its lowest form found. Molecules are chosen to fill series, and some have never been made.", "series": ["The ions of MCl, in the gas", "The ions of WX, in the gas", "The ions of WOₙCl, in the gas", "The ions of WHₙCl, in the gas", "The ions of WFₙCl, in the gas", "The ions of WClₙ, in the gas", "The ions of WClBrₙ, in the gas"], "method": {"structure": "The lowest form found of the neutral, a sextet, from starts that the learned potential OrbMol-v2 proposed. It was relaxed in ωB97X-D3(BJ), in PySCF.", "cross_section": "The binary-encounter-Bethe (BEB) model of Kim and Rudd (Phys. Rev. A 50, 3954), a formula with no fitted constant, on the binding and kinetic energies of Hartree–Fock orbitals from PySCF 2.15.1. Those are in def2-TZVP. The level with the largest share (95%) of the orbital that ωB97X-D3(BJ)'s ion lacks is moved to ωB97M-V's vertical ionisation energy, as is any that lies above that, and the others keep Hartree–Fock's energies, which are often too deep. The rates depend strongly on those levels, so they're rougher than the peak. It's the total over all the ions that a collision gives, but leaves out excitation followed by autoionisation. Orbitals of like energies are listed together. Atoms beyond Ne have that basis uncontracted, and SBKJC core potentials, after Huo and Kim (Chem. Phys. Lett. 319, 576). Ionisation from those cores is left out.", "on_G₀W₀'s_levels": "The same sum, on ωB97X-D3(BJ)'s orbitals in that basis, with their binding energies from PySCF's G₀W₀ (density-fitted, by analytic continuation), and with no level moved. Each estimates a band of the photoelectron spectrum, without spin–orbit coupling, though beyond about 20 eV a real band often breaks up into satellites. Levels that DFT puts deeper than 40 eV only keep DFT's energies, and are marked so. A level's make-up is Löwdin's, in the free atoms' orbitals. Each spin has levels of its own, which only roughly stand for the ion's multiplets.", "dipole_and_polarisability": "ωB97M-V without its VV10 term, in PySCF, with all electrons in x2c-TZVPPall and diffuse functions. The polarisability is the electronic part alone, from the dipole in small static fields."}, "checks_against_measurements": ["On 1 measured peak cross section of a transition metal's compound, BEB on Hartree–Fock's levels is off by 0.30 Å² (2.0%), but that is too few to judge. BEB on G₀W₀'s levels is off by 9.7%.", "The rates, and the cross sections away from the peak, aren't checked.", "On 23 measured first photoelectron bands of transition metals' compounds (mostly closed shells), G₀W₀ is off by a mean of 0.25 eV (2.6%) and at most 0.7 eV, which passes the limit of 5% that was set beforehand. Their deeper levels aren't checked.", "On 16 measured polarisabilities (of hydrides, halides, three metallocenes and OsO4), ωB97M-V is off by a mean of 0.31 Å³ (3.6%), which passes the limit of 6% that was set beforehand, as do its trends. It had no case like this one, so this counts as unchecked."], "vertical_ionisation_energy_eV": {"ωB97M-V": 8.08, "PBE0-D3(BJ)": 8.16, "r²SCAN-D4": 8.16, "B2GP-PLYP-D3(BJ)": 8.02, "CCSD(T)": 8.07}, "Hartree–Fock_orbitals_[binding_eV,kinetic_eV,electrons]": [[8.9, 18.3, 1], [9.4, 39.4, 2, "moved to the ionisation energy"], [10.1, 43.2, 2], [11.9, 22.2, 2], [12.9, 26.6, 2], [13.3, 25.3, 2], [28.2, 15.5, 2], [49.0, 51.2, 2], [50.1, 50.1, 1], [55.8, 48.7, 3], [90.4, 37.0, 1], [94.8, 35.8, 1]], "BEB_cross_section_Å²": {"10 eV": 0.499, "12 eV": 1.31, "15 eV": 2.98, "20 eV": 5.35, "30 eV": 7.92, "50 eV": 9.51, "70 eV": 9.59, "100 eV": 9.03, "200 eV": 6.9, "500 eV": 3.95, "1000 eV": 2.37}, "its_peak": {"eV": 62, "Å²": 9.63}, "BEB_rate_coefficient_for_Maxwellian_electrons_m³_per_s": {"kT = 2 eV": {"value": 6.8e-16, "with_the_methods'_highest_and_lowest_ionisation_energies": [6.6e-16, 7e-16]}, "kT = 3 eV": {"value": 4.2e-15, "with_the_methods'_highest_and_lowest_ionisation_energies": [4.1e-15, 4.2e-15]}, "kT = 5 eV": {"value": 2.1e-14, "with_the_methods'_highest_and_lowest_ionisation_energies": [2.1e-14, 2.1e-14]}, "kT = 10 eV": {"value": 8.7e-14, "with_the_methods'_highest_and_lowest_ionisation_energies": [8.6e-14, 8.7e-14]}}, "on_G₀W₀'s_levels": {"G₀W₀_levels_[binding_eV,kinetic_eV,electrons,make-up]": [[8.2, 41.0, 2, "75% W 5d, 21% Cl 3p"], [8.6, 42.6, 2, "100% W 5d"], [9.0, 19.8, 1, "72% W 6s, 26% W 5d"], [11.4, 22.4, 2, "93% Cl 3p"], [11.9, 24.5, 2, "77% Cl 3p, 22% W 5d"], [12.5, 25.6, 1, "84% Cl 3p"], [12.8, 26.0, 1, "79% Cl 3p"], [23.9, 15.6, 2, "92% Cl 3s"], [46.2, 50.5, 3, "100% W 5p", "DFT's"], [49.2, 49.4, 3, "100% W 5p", "DFT's"], [82.3, 37.3, 1, "100% W 5s", "DFT's"], [84.5, 36.9, 1, "100% W 5s", "DFT's"]], "BEB_cross_section_Å²": {"10 eV": 0.676, "12 eV": 1.66, "15 eV": 3.63, "20 eV": 6.16, "30 eV": 8.92, "50 eV": 10.5, "70 eV": 10.6, "100 eV": 9.91, "200 eV": 7.52, "500 eV": 4.28, "1000 eV": 2.56}, "its_peak": {"eV": 60, "Å²": 10.7}, "BEB_rate_coefficient_for_Maxwellian_electrons_m³_per_s": {"kT = 2 eV": 8.4e-16, "kT = 3 eV": 5.1e-15, "kT = 5 eV": 2.5e-14, "kT = 10 eV": 9.9e-14}, "agreement": "Its first level, at 8.16 eV, is within 1% of ωB97M-V's vertical ionisation energy without its spin–orbit shift. Its peak is 11% above that on Hartree–Fock's levels, and its rate at kT = 3 eV is 21% above theirs."}, "in_ωB97M-V": {"dipole_moment_D": 3.25, "mean_polarisability_Å³": 10.5}, "atoms_in_ωB97X-D3(BJ)_Å": "W 0.000 0.000 0.000; Cl -1.442 -1.721 -0.397", "notes_on_the_results": {"doubts": ["The spin–orbit shift, which is only rough for a transition metal's ions, is 0.10 eV for the vertical ionisation energy."]}, "run_times": ["ωB97X-D3(BJ) relaxations of a neutral species, with its vibrations, and its single points in four functionals and with spin–orbit coupling, and its ions at that structure, its Hartree–Fock orbitals and its dipole in small fields, in PySCF (2 atoms): 240 s on 4 vCPUs (AMD EPYC).", "ωB97X-D3(BJ) single points of a neutral and its cation, with the neutral's Hartree–Fock orbitals and G0W0 levels, in PySCF (2 atoms): 25 s on 4 vCPUs (Intel Xeon)."]}